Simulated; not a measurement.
{"formula": "Cu7Mn11O24", "space_group": "P1", "property": "band gap", "method": {"name": "HSE06, without phonons or spin–orbit coupling", "program": "dft", "known_error": "In our tests on 44 magnetic insulators of 3d metals, HSE06 missed the measured gap, mostly an edge of absorption, by 0.7 eV on average, and was usually too wide."}, "notes": ["Whether the gap is direct is left open, since the calculated cell is nearly 3 copies of a smaller one, whose bands it folds together.", "HSE06 can hold up moments and open a false gap in a compound that is really a metal, as many with one d electron or a mixed valence are.", "The remaining notes are on the crystal's structure and ground state.", "r²SCAN binds monovalent Cu in oxides too weakly against divalent Cu and the metal, by about 0.1 eV for each Cu atom in our test against measurement. So it makes Cu₂O unstable against CuO and Cu, though the real one is stable.", "r²SCAN+U can choose the wrong magnetic order, or give one to a crystal that really has none."], "caution": "The crystal's structure or ground state is in some doubt; see the notes after the results.", "structure": {"cell": {"a": 5.976, "b": 8.193, "c": 10.138, "alpha": 66.13, "beta": 75.83, "gamma": 89.93}, "sites": [["Cu", "1a", 0, 0, 0], ["Cu", "1a", 0.0934, 0.9619, 0.3251], ["Cu", "1a", 0.2394, 0.3716, 0.9997], ["Cu", "1a", 0.4191, 0.2914, 0.6679], ["Cu", "1a", 0.597, 0.7094, 0.3342], ["Cu", "1a", 0.7616, 0.6292, 0.9975], ["Cu", "1a", 0.9102, 0.0475, 0.6678], ["Mn", "1a", 0.0138, 0.5057, 0.4963], ["Mn", "1a", 0.166, 0.6696, 0.6667], ["Mn", "1a", 0.1836, 0.6701, 0.1614], ["Mn", "1a", 0.3291, 0.8339, 0.834], ["Mn", "1a", 0.3443, 0.3382, 0.3289], ["Mn", "1a", 0.4982, 1.0025, 0.5003], ["Mn", "1a", 0.5009, 1.0017, 0], ["Mn", "1a", 0.6658, 0.6667, 0.6677], ["Mn", "1a", 0.666, 0.1659, 0.1655], ["Mn", "1a", 0.8318, 0.3326, 0.834], ["Mn", "1a", 0.8444, 0.3356, 0.3283], ["O", "1a", 0.0091, 0.7364, 0.5102], ["O", "1a", 0.0311, 0.273, 0.4757], ["O", "1a", 0.0431, 0.7589, -0.005], ["O", "1a", 0.1581, 0.4373, 0.6596], ["O", "1a", 0.186, 0.4293, 0.1749], ["O", "1a", 0.1726, 0.8987, 0.6782], ["O", "1a", 0.1952, 0.9132, 0.1444], ["O", "1a", 0.3364, 0.5751, 0.3204], ["O", "1a", 0.3239, 0.6039, 0.8225], ["O", "1a", 0.3472, 0.0632, 0.8419], ["O", "1a", 0.369, 0.1013, 0.327], ["O", "1a", 0.4804, 0.7624, 0.999], ["O", "1a", 0.4791, 0.7526, 0.5217], ["O", "1a", 0.5016, 0.246, 0.4851], ["O", "1a", 0.506, 0.2309, 0.0089], ["O", "1a", 0.6271, 0.902, 0.6746], ["O", "1a", 0.655, 0.3979, 0.1832], ["O", "1a", 0.653, 0.9388, 0.1582], ["O", "1a", 0.687, 0.4303, 0.6702], ["O", "1a", 0.8044, 0.0853, 0.8553], ["O", "1a", 0.8246, 0.1024, 0.3219], ["O", "1a", 0.8559, 0.5849, 0.8108], ["O", "1a", 0.8821, 0.5802, 0.3228], ["O", "1a", 0.9559, 0.2417, 1.0066]], "relaxed_in": "r²SCAN+U (U = 1.7 eV on Mn)", "starting_structure": "a calculated one from the Materials Project"}, "values": {"band_gap_eV": 0.69, "gap_type": null, "least_direct_gap_eV": null, "sizes_of_the_largest_moments_within_atomic_spheres_μB": {"Mn": 3.41, "Cu": 0.73, "O": 0.13}}, "ground_state": {"method": "r²SCAN+U", "program": "dft", "energy_above_hull_meV_per_atom": 26, "band_gap_eV": 0.0, "magnetic_order": "ferrimagnetic", "kind_of_order_is_decided_in_this_method": false}, "notes_on_the_results": {"notes": ["The structure was relaxed as a metal's, since r²SCAN+U leaves it no gap.", "The remaining notes are on the crystal's structure and ground state.", "The crystal comes out as a metal with its U, which suits insulators: a U favours moments, and an order of charges or orbitals that would open a gap can be missed."]}, "run_times": {"this_property": ["HSE06 single point with band energies, 4 runs (42 atoms, 36 k-points, spin-polarised): from 4.8 min (bands at 7 k-points) to 6.0 min (bands at 11 k-points) on 32 vCPUs, summing to 22 min.", "PBEsol+U single point, 6 runs (42 atoms, 8 k-points, spin-polarised): 40 to 80 s each on 4 vCPUs (Intel Xeon), summing to 6.8 min.", "PBEsol+U search for the lowest filling of the orbitals (42 atoms, 8 k-points, spin-polarised, light settings): 2.4 min on 4 vCPUs (Intel Xeon).", "Together these used 12 vCPU-hours."]}}